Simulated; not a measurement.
{"molecule": "SeMe(NHtBu)", "what": "The cross section and rate for the ionisation of (tert-butylamido)(methyl)selenium by electrons, with its polarisability, in the gas", "formula": "C5H13NSe", "ligands": {"Me": "methyl", "NHtBu": "tert-butylamido"}, "about": "Each species is calculated as one molecule in vacuum, in its lowest form found. Molecules are chosen to fill series, and some have never been made.", "series": ["The ions of MMe(NHtBu), in the gas", "The ions of Se(NHtBu)X, in the gas", "The ions of SeMeX, in the gas"], "method": {"structure": "The lowest form found of the neutral, a singlet, from starts that the learned potential OrbMol-v2 proposed. It was relaxed in ωB97X-D3(BJ), in PySCF.", "cross_section": "The binary-encounter-Bethe (BEB) model of Kim and Rudd (Phys. Rev. A 50, 3954), a formula with no fitted constant, on the binding and kinetic energies of Hartree–Fock orbitals from PySCF 2.15.1. Those are in def2-TZVP. The level with the largest share (94%) of the orbital that ωB97X-D3(BJ)'s ion lacks is moved to ωB97M-V's vertical ionisation energy, as is any that lies above that, and the others keep Hartree–Fock's energies, which are often too deep. The rates depend strongly on those levels, so they're rougher than the peak. It's the total over all the ions that a collision gives, but leaves out excitation followed by autoionisation. Orbitals of like energies are listed together. Atoms beyond Ne have that basis uncontracted, and SBKJC core potentials, after Huo and Kim (Chem. Phys. Lett. 319, 576). Ionisation from those cores is left out.", "on_G₀W₀'s_levels": "The same sum, on ωB97X-D3(BJ)'s orbitals in that basis, with their binding energies from PySCF's G₀W₀ (density-fitted, by analytic continuation), and with no level moved. Each estimates a band of the photoelectron spectrum, without spin–orbit coupling, though beyond about 20 eV a real band often breaks up into satellites. Levels that DFT puts deeper than 40 eV only keep DFT's energies, and are marked so. A level's make-up is Löwdin's, in the free atoms' orbitals.", "dipole_and_polarisability": "ωB97M-V without its VV10 term, in PySCF, with all electrons in x2c-TZVPPall and diffuse functions. The polarisability is the electronic part alone, from the dipole in small static fields."}, "checks_against_measurements": ["On 13 measured peak cross sections of main-group molecules (etchants, CO2 and halides of Si, Ga, Ge and Sn), BEB on Hartree–Fock's levels is off by a mean of 1.54 Å² (20.6%), and it misses the limits that were set beforehand (20% in values, 50% in their differences, and 85% of those with the right sign). Its mean signed error is -9.8%, and its largest is 3.71 Å². Its differences between related molecules are 38% off, and 10 of the 11 that are clearly not zero have the right sign. On those 13, BEB on G₀W₀'s levels is off by 22.7%, and misses the limits too. On 7 more (alcohols, oxides of nitrogen and C2H2), which are too few to judge, the two are off by 12.5% and 20.6%, or 16.1% and 19.5% with a rough value for SiMe4.", "The rates, and the cross sections away from the peak, aren't checked.", "On 240 measured photoelectron bands up to 20 eV, of 50 small closed-shell molecules with no metal (matched in order), G₀W₀ is off by a mean of 0.24 eV (1.6%) and at most 1.0 eV, which passes the limit of 3% that was set beforehand. On 58 measured first bands of closed shells, many with heavy atoms, G₀W₀ is off by a mean of 0.15 eV (1.3%) and at most 0.5 eV, which passes the limit of 3% that was set beforehand. Radicals' aren't checked.", "On 16 measured polarisabilities (of hydrides, halides, three metallocenes and OsO4), ωB97M-V is off by a mean of 0.31 Å³ (3.6%), which passes the limit of 6% that was set beforehand, as do its trends. It had no case like this one, so this counts as unchecked."], "vertical_ionisation_energy_eV": {"ωB97M-V": 8.18, "PBE0-D3(BJ)": 8.07, "r²SCAN-D4": 8.01, "B2GP-PLYP-D3(BJ)": 8.16, "CCSD(T)": 8.26}, "Hartree–Fock_orbitals_[binding_eV,kinetic_eV,electrons]": [[8.6, 19.2, 2, "moved to the ionisation energy"], [9.9, 38.5, 2], [12.3, 35.3, 2], [12.5, 30.6, 2], [13.2, 33.7, 2], [13.5, 31.8, 2], [14.1, 29.5, 4], [15.0, 27.6, 4], [15.7, 25.6, 4], [16.6, 26.7, 4], [17.5, 29.4, 2], [20.2, 35.8, 2], [22.4, 26.4, 2], [25.4, 34.7, 4], [26.6, 32.1, 2], [28.5, 34.2, 2], [32.6, 41.8, 2], [305.6, 435.9, 10], [423.4, 602.0, 2]], "BEB_cross_section_Å²": {"10 eV": 0.548, "12 eV": 1.34, "15 eV": 3.06, "20 eV": 7.39, "30 eV": 13.7, "50 eV": 18.9, "70 eV": 19.9, "100 eV": 19.2, "200 eV": 15.0, "500 eV": 8.72, "1000 eV": 5.26}, "its_peak": {"eV": 72, "Å²": 19.9}, "BEB_rate_coefficient_for_Maxwellian_electrons_m³_per_s": {"kT = 2 eV": {"value": 7.5e-16, "with_the_methods'_highest_and_lowest_ionisation_energies": [7.2e-16, 8.1e-16]}, "kT = 3 eV": {"value": 4.9e-15, "with_the_methods'_highest_and_lowest_ionisation_energies": [4.8e-15, 5.2e-15]}, "kT = 5 eV": {"value": 2.8e-14, "with_the_methods'_highest_and_lowest_ionisation_energies": [2.8e-14, 2.9e-14]}, "kT = 10 eV": {"value": 1.4e-13, "with_the_methods'_highest_and_lowest_ionisation_energies": [1.4e-13, 1.4e-13]}}, "on_G₀W₀'s_levels": {"G₀W₀_levels_[binding_eV,kinetic_eV,electrons,make-up]": [[8.3, 20.2, 2, "88% Se 4p"], [8.9, 41.6, 2, "59% N 2p"], [11.5, 35.7, 2, "53% C 2p"], [11.8, 31.5, 2, "62% C 2p"], [12.2, 32.4, 2, "46% C 2p, 22% H 1s"], [12.7, 32.6, 2, "46% C 2p, 25% H 1s"], [13.2, 30.2, 4, "52% C 2p, 38% H 1s"], [14.0, 28.1, 4, "54% C 2p, 32% H 1s"], [14.7, 25.9, 4, "57% C 2p, 32% H 1s"], [15.4, 27.3, 4, "57% C 2p, 22% H 1s"], [16.1, 29.7, 2, "51% C 2p, 21% H 1s"], [18.3, 37.1, 2, "27% H 1s, 23% C 2p"], [19.9, 28.4, 2, "32% Se 4s, 20% H 1s"], [22.4, 35.4, 4, "47% C 2s, 32% H 1s"], [23.3, 34.2, 2, "38% C 2s, 27% H 1s"], [24.7, 32.3, 2, "41% C 2s"], [27.8, 41.6, 2, "39% N 2s, 25% C 2s"], [279.6, 435.5, 10, "99% C 1s", "DFT's"], [392.2, 601.4, 2, "100% N 1s", "DFT's"]], "BEB_cross_section_Å²": {"10 eV": 0.624, "12 eV": 1.5, "15 eV": 3.85, "20 eV": 8.91, "30 eV": 16.0, "50 eV": 21.4, "70 eV": 22.3, "100 eV": 21.4, "200 eV": 16.6, "500 eV": 9.55, "1000 eV": 5.74}, "its_peak": {"eV": 69, "Å²": 22.3}, "BEB_rate_coefficient_for_Maxwellian_electrons_m³_per_s": {"kT = 2 eV": 8.6e-16, "kT = 3 eV": 5.8e-15, "kT = 5 eV": 3.4e-14, "kT = 10 eV": 1.6e-13}, "agreement": "Its first level, at 8.30 eV, is 1% above ωB97M-V's vertical ionisation energy without its spin–orbit shift. Its peak is 12% above that on Hartree–Fock's levels, and its rate at kT = 3 eV is 19% above theirs."}, "in_ωB97M-V": {"dipole_moment_D": 0.7, "mean_polarisability_Å³": 15.2}, "atoms_in_ωB97X-D3(BJ)_Å": "Se 0.000 0.000 0.000; C 0.115 1.758 0.792; H 0.654 2.438 0.121; H 0.669 1.651 1.736; H -0.891 2.145 0.998; C -3.160 0.689 -0.613; C -2.300 0.039 -1.699; C -2.737 0.542 -3.081; C -2.427 -1.490 -1.636; N -0.902 0.497 -1.530; H -2.833 0.366 0.387; H -4.216 0.402 -0.736; H -3.084 1.786 -0.669; H -2.114 0.100 -3.876; H -3.784 0.263 -3.281; H -2.646 1.637 -3.139; H -1.802 -1.963 -2.411; H -3.470 -1.809 -1.796; H -2.103 -1.865 -0.653; H -0.343 0.223 -2.329", "run_times": ["ωB97X-D3(BJ) relaxations of a neutral species, with its vibrations, and its single points in four functionals and with spin–orbit coupling, and its ions at that structure, its Hartree–Fock orbitals and its dipole in small fields, in PySCF (20 atoms): 663 s on 8 vCPUs (AMD EPYC).", "ωB97X-D3(BJ) single points of a neutral and its cation, with the neutral's Hartree–Fock orbitals and G0W0 levels, in PySCF (20 atoms): 157 s on 8 vCPUs (AMD EPYC)."]}